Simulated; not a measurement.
{"formula": "Ca2HgCl6", "space_group": "C2/m", "property": "refractive index and optical absorption", "method": {"name": "r²SCAN+rVV10 by independent particles, moved to HSE06's gap, without excitons, local fields, phonons or spin–orbit coupling", "program": "dft", "known_error": "In our tests on 54 crystals with direct gaps over 1.2 eV, it missed the refractive index measured below the gap by 3% on average, while Abbe numbers were about a quarter too high, and absorption near the edge was often only half the measured."}, "notes": ["Local fields would lower the index and the absorption most for light polarised perpendicular to its layers. In our tests on four layered semiconductors, that index less the one within the layers was 0.2 to 0.6 too high, so a large birefringence may be half the real one, and a small one many times too small or of the wrong sign. If p, d or f levels of Hg form a band edge, spin–orbit coupling mixes them, which can brighten a weak or forbidden transition, though not one that parity forbids, and can shrink the spread between polarisations.", "The onsets share the error of HSE06's gap. In our tests on 150 semiconductors to which it gave 1 to 4 eV, HSE06 missed the measured gap by 0.3 eV on average, and was up to about 1 eV too narrow in ionic ones.", "The remaining notes are on the crystal's structure and ground state.", "The gap of a halide in r²SCAN+rVV10 is typically 25 to 35% too narrow, by our tests."], "caution": "The crystal's structure or ground state is in some doubt; see the notes after the results.", "structure": {"cell": {"a": 13.432, "b": 4.024, "c": 9.057, "beta": 99.52}, "sites": [["Ca", "4i", 0.3348, 0, 0.6709], ["Hg", "2a", 0, 0, 0], ["Cl", "4i", 0.0254, 0, 0.3005], ["Cl", "4i", 0.3038, 0, 0.3644], ["Cl", "4i", 0.3635, 0, 0.9781]], "relaxed_in": "r²SCAN+rVV10", "starting_structure": "a calculated one from the Alexandria database"}, "values": {"refractive_index_at_long_wavelengths": 1.79, "electronic_permittivity": 3.22, "refractive_index_at_589_nm": 1.83, "refractive_index_at_589_nm_by_polarisation": {"at 29° from a": 1.8, "at 39° from c": 1.84, "along b": 1.85}, "birefringence_at_long_wavelengths": 0.053, "birefringence_at_589_nm": 0.056, "abbe_number": 29, "onset_of_direct_absorption_at_1_per_μm_eV": 4.14, "onset_above_band_gap_eV": 0.37, "onset_of_direct_absorption_at_10_per_μm_eV": 4.64, "direct_absorption_at_589_nm_per_μm": 0, "efficiency_of_an_ideal_solar_cell_0.5_μm_thick_by_direct_absorption_percent": 0.0}, "ground_state": {"method": "r²SCAN+rVV10", "program": "dft", "energy_above_hull_meV_per_atom": 41, "magnetic_order": "none"}, "notes_on_the_results": {"notes": ["Every transition is moved up by 0.86 eV, which makes the least direct gap 4.03 eV, as in HSE06. The band gap in HSE06 is 3.78 eV, and without phonons nothing is absorbed between the two.", "The transition across r²SCAN+rVV10's least direct gap, at Γ, is forbidden or nearly so: its Kane energy 2|p|²/m is under 0.01 eV. The first transition at that point whose mean Kane energy is 1 eV or more lies 0.55 eV higher.", "Some polarisation reaches 1 per μm at 4.10 eV, and at 4.26 eV all of them do, a spread of 0.16 eV. The first polarisation lies at 5° from a and the last at 24° from c, 80° apart.", "Up to 11 eV, the mean ε₂, smoothed by 0.1 eV, has peaks of 2.2 at 6.1 eV, 4.0 at 8.5 eV and 4.8 at 9.7 eV.", "The remaining notes are on the crystal's structure and ground state.", "Started from a learned potential's guess instead, DFT relaxes the crystal into another form, with space group C2/m and 26.67 Å³ per atom, which is 3 meV per atom lower."]}, "run_times": {"this_property": ["HSE06 single point (9 atoms, 48 k-points): 11 s on 16 vCPUs (Intel Xeon).", "r²SCAN+rVV10 single point with independent-particle optics (9 atoms, 81 k-points, 95 bands, k·p interpolation between the k-points): 57 s on 4 vCPUs (Intel Xeon).", "r²SCAN+rVV10 single point with independent-particle optics (9 atoms, 81 k-points, 1 k-point for the optics, 30 empty bands): 21 s on 4 vCPUs (Intel Xeon).", "Together these used 8.1 vCPU-minutes."]}}